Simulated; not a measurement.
{"formula": "C20H20N6NiO10", "space_group": "P-1", "property": "Bader charges", "method": {"name": "r²SCAN+rVV10, with Bader's analysis of the density", "program": "our DFT code", "known_error": "In our tests on over 100 crystals, our DFT code's and VASP's mean charges of an element differed by 0.01 e in the median, and by about 0.3 e at most, in perchlorates, where our DFT code's match a calculation with all the electrons."}, "notes": ["Sites are numbered by element in the order of the structure's list, and are given only where an element's atoms differ by 0.05 e or more.", "A Bader charge is not an oxidation state: in a salt it's usually smaller, and in an alloy it also counts how the atoms share the space.", "Our own script averages the atoms' charges, and gives any maximum of the density on a bond between two like atoms of a non-metal or metalloid to those atoms.", "The remaining notes are on the crystal's structure and ground state.", "Without a U, the gap in r²SCAN+rVV10 of a compound with moments on an open d shell can be several times too narrow.", "r²SCAN+rVV10 can choose the wrong magnetic order, or give one to a crystal that really has none."], "caution": "The crystal's structure or ground state is in some doubt; see the notes after the results.", "structure": {"cell": {"a": 5.568, "b": 7.726, "c": 12.464, "alpha": 77.7, "beta": 89.61, "gamma": 89.21}, "sites": [["Ni", "1a", 0, 0, 0], ["C", "2i", 0.0596, 0.6216, 0.1247], ["C", "2i", 0.1708, 0.995, 0.2283], ["C", "2i", 0.2162, 0.8934, 0.4299], ["C", "2i", 0.2846, 0.5074, 0.8896], ["C", "2i", 0.2982, 0.3339, 0.943], ["C", "2i", 0.3093, 0.8941, 0.3256], ["C", "2i", 0.3354, 0.8088, 0.5238], ["C", "2i", 0.3545, 0.2846, 0.5919], ["C", "2i", 0.4488, 0.2767, 0.4893], ["C", "2i", 0.4777, 0.1985, 0.6848], ["O", "2i", 0.0095, 0.9167, 0.7519], ["O", "2i", 0.1323, 0.4454, 0.4031], ["O", "2i", 0.2416, 0.9827, 0.1332], ["O", "2i", 0.2895, 0.9114, 0.918], ["O", "2i", 0.3848, 0.335, 0.3021], ["N", "2i", 0.0573, 0.5327, 0.8475], ["N", "2i", 0.0817, 0.2546, 0.9337], ["N", "2i", 0.3129, 0.3587, 0.3914], ["H", "2i", 0.0106, 0.3508, 0.196], ["H", "2i", 0.0472, 0.9619, 0.4341], ["H", "2i", 0.2424, 0.6389, 0.1476], ["H", "2i", 0.1878, 0.3557, 0.5977], ["H", "2i", 0.2067, 0.9072, 0.8481], ["H", "2i", 0.2664, 0.8104, 0.6051], ["H", "2i", 0.4122, 0.6127, 0.8784], ["H", "2i", 0.4471, 0.2618, 0.9868], ["H", "2i", 0.4379, 0.9774, 0.8992], ["H", "2i", 0.407, 0.2043, 0.7652]], "relaxed_in": "r²SCAN+rVV10", "starting_structure": "a measured one from the Crystallography Open Database"}, "values": {"mean_charges_e": {"Ni": 1.34, "C": 0.38, "O": -0.95, "N": -0.76, "H": 0.26}, "charges_of_unlike_sites_e": {"C1": 1.09, "C2": 1.73, "C3": -0.01, "C4": 0.38, "C5": 0.39, "C6": -0.02, "C7": 0.02, "C8": 0.0, "C9": 0.2, "C10": -0.01, "O1": -1.27, "O2": -0.49, "O3": -1.26, "O4": -1.25, "O5": -0.5, "N1": -1.34, "N2": -1.31, "N3": 0.36, "H1": 0.51, "H2": 0.08, "H3": 0.14, "H4": 0.14, "H5": 0.64, "H6": 0.13, "H7": 0.13, "H8": 0.13, "H9": 0.62, "H10": 0.09}, "mean_basin_volumes_Å3": {"Ni": 9.0, "C": 9.8, "O": 15.8, "N": 11.5, "H": 4.5}}, "ground_state": {"method": "r²SCAN+rVV10", "program": "our DFT code", "energy_above_hull_meV_per_atom": 292, "magnetic_order": "ferromagnetic", "kind_of_order_is_decided_in_this_method": false}, "notes_on_the_results": {"notes": ["The remaining notes are on the crystal's structure and ground state.", "Its volume ends 6% smaller than in the measured structure from which it began. The calculation leaves out thermal and zero-point expansion.", "The magnetic order is undecided, since the lowest states are too close to rank with confidence."]}, "run_times": {"this_property": ["Our DFT code, r²SCAN+rVV10 single point with Bader charges (57 atoms, 96 k-points, spin-polarised): 2.9 min on 16 vCPUs (Intel Xeon)."]}}